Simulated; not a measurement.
{"about": "The threshold displacement energy is the least kinetic energy that one atom of a crystal has to be given for a defect to be left behind. It decides which ions and electrons damage the crystal in plasma etching, ion implantation and electron microscopy, and it depends strongly on the direction of the kick.", "case": "Sb, bonded to 6 Te, in Sb2Te3 (tetradymite structure), kicked in one direction (about 3° off the line of one of its bonds, towards that neighbour, 3° from pointing at a bonded neighbour)", "series": ["Displacing Sb, bonded to 6 Te, in Sb2Te3 (tetradymite structure), as the kick's direction (indexed in hexagonal axes) changes", "Displacing an atom A, bonded to 6 X, in crystals A2X3 of the tetradymite structure, with the kick's direction fixed (about 3° off the line of one of its bonds, towards that neighbour, 3° from pointing at a bonded neighbour), as the crystal changes"], "method": "Born–Oppenheimer molecular dynamics in r²SCAN, in VASP (plane waves to 300 eV, the PAW files Sb, Te, one mean-value k-point, no spin, and Gaussian smearing of 0.1 eV), in a cell of 140 atoms at the lattice constants of r²SCAN+rVV10. One atom of the relaxed crystal is given the kick, and our own velocity Verlet integrator moves the atoms on VASP's forces. Friction on the half of the atoms that lie farthest from the kick stands in for the rest of the crystal. A trajectory ends once every atom is back on a site of its own element, though not necessarily its first one, or once the damage has stopped changing. What is left is then relaxed, and counts as damage if an atom is still out of place and the cell lies over 0.5 eV above the perfect one. The kick is raised in strides of 20%, or more while no atom gets far, and the first stride that leaves damage is halved. Where an atom first went over 1.8 bonds and came back, at under two thirds of the threshold, the kicks 9.5% on either side are tried too. In this direction the damage was watched three times as long as in others, since that of one kick had healed, or seemed to change, after the usual time. This is the bulk crystal, in which the next layer stops an atom that would leave a monolayer.", "limits": "The nuclei are classical and start at rest, with no thermal or zero-point motion, which would blur the threshold. The electrons stay in their lowest state without spin, so excited states and doping play no part. The cell as a whole is neutral, though a vacancy and an interstitial in it can take opposite charges. Damage counts as lasting if it's still there at the end, however small the barrier to its healing, so much of it may not survive at room temperature. A stronger kick doesn't always leave more damage, and a narrow window of damage can be missed between the kicks that were tried, or below them.", "tests_of_the_method": "The cell's size, the friction and the rules for ending a trajectory were tested without DFT, on 180 thresholds in eight classical models of Si, diamond, SiC, GaN, CdTe, quartz and MgO, against longer runs in cells of about 4,000 atoms with no friction, and with the damage relaxed in both. Of the thresholds for any damage, 60% were the same and 86% within 20%, but 8% differed by over a factor of 1.5, and those for a vacancy and an interstitial did about as well. In the same models a search in steps of 9.5% found a lower window of damage in a tenth of the cases, a median 30% lower. The PAW files' errors at short range are from two free atoms' energy in r²SCAN, in VASP at 400 eV, less that with all electrons, in PySCF. Of 24 relaxed vacancy–interstitial pairs that were drawn at random (in Al2O3, AlN, GaAs, Ge, MgO, Si3N4, SiC, SiGe, SiO2), and run for 0.5 ps at about 250 K, 24 lasted. ", "lab_check": "In crystals of this sort these thresholds haven't been checked against measurements. In oxides, the same method's least thresholds for O came out 60% and 72% under two measured ones.", "crystal_in_r²SCAN": {"name": "Sb2Te3 (tetradymite structure)", "axes_in_which_directions_are_indexed_Å": {"a": [4.286, 0.0, 0.0], "b": [-2.143, 3.712, 0.0], "c": [0.0, 0.0, 31.085]}, "volume_per_atom_Å³": 32.96, "masses_Da": {"Sb": 121.76, "Te": 127.6}, "shortest_distance_between_the_supercell's_images_Å": 17.2, "the_struck_atom's_bonds_Å": {"Te": [3.0, 3.0, 3.01, 3.17, 3.17, 3.18]}, "note": "The cell, and so its axes and volume, are r²SCAN+rVV10's.", "the_struck_atom's_Bader_charge": 0.59, "mean_Bader_charges": {"Sb": 0.59, "Te": -0.39}}, "direction": {"name": "about 3° off the line of one of its bonds, towards that neighbour, 3° from pointing at a bonded neighbour", "unit_vector": [-0.677, -0.443, 0.588], "atoms_near_its_line": [{"element": "Te", "ahead_Å": 2.99, "aside_Å": 0.15}, {"element": "Sb", "ahead_Å": 3.09, "aside_Å": 2.97}]}, "threshold_displacement_energy_in_r²SCAN": {"for_any_lasting_damage": {"eV": 21.6, "between_eV": [20.6, 22.6]}, "for_a_vacancy_and_an_interstitial": {"eV": 21.6, "between_eV": [20.6, 22.6]}, "about": "Each is the middle of the two kicks that it lies between. The second needs an empty site: one that is left over when as many sites as possible are each given an atom of their own, within 0.8 of their shortest bond, or 0.65 for an atom of another element that has a nearer site. The second is usually sought up to three times the first, or 153 eV. The first also counts switched bonds and swapped atoms, if they cost over 0.5 eV. Either counts damage among any of the crystal's elements, and not only the struck one."}, "kicks_tried_in_r²SCAN": [{"kick_eV": 6.91, "outcome": "no damage: the crystal healed", "farthest_move_of_the_struck_atom_Å": 1.06, "most_kinetic_energy_of_another_atom_eV": 5.4, "fs": 414, "steps": 67, "drift_in_energy_as_percent_of_the_kick": -0.4}, {"kick_eV": 8.29, "outcome": "no damage: the crystal healed", "farthest_move_of_the_struck_atom_Å": 1.12, "most_kinetic_energy_of_another_atom_eV": 6.6, "fs": 455, "steps": 75, "drift_in_energy_as_percent_of_the_kick": -0.9}, {"kick_eV": 9.95, "outcome": "no damage: the crystal healed", "farthest_move_of_the_struck_atom_Å": 1.17, "most_kinetic_energy_of_another_atom_eV": 8.1, "fs": 490, "steps": 83, "drift_in_energy_as_percent_of_the_kick": -1.1}, {"kick_eV": 11.9, "outcome": "no damage: the crystal healed", "farthest_move_of_the_struck_atom_Å": 1.23, "most_kinetic_energy_of_another_atom_eV": 9.9, "fs": 614, "steps": 109, "drift_in_energy_as_percent_of_the_kick": -0.5}, {"kick_eV": 14.3, "outcome": "no damage: the crystal healed", "farthest_move_of_the_struck_atom_Å": 1.29, "most_kinetic_energy_of_another_atom_eV": 12.1, "fs": 2159, "steps": 312, "drift_in_energy_as_percent_of_the_kick": -1.1}, {"kick_eV": 17.2, "outcome": "no damage: the crystal healed", "farthest_move_of_the_struck_atom_Å": 1.34, "most_kinetic_energy_of_another_atom_eV": 14.7, "fs": 1110, "steps": 177, "drift_in_energy_as_percent_of_the_kick": -1.1}, {"kick_eV": 20.6, "outcome": "no damage: the crystal healed", "farthest_move_of_the_struck_atom_Å": 1.4, "most_kinetic_energy_of_another_atom_eV": 17.9, "fs": 1303, "steps": 207, "drift_in_energy_as_percent_of_the_kick": -1.9}, {"kick_eV": 22.6, "outcome": "damage (empty sites: 1 Te; atoms between sites or sharing one: 2 Te)", "farthest_move_of_the_struck_atom_Å": 1.43, "most_kinetic_energy_of_another_atom_eV": 19.8, "stored_energy_eV": 3.38, "fs": 2056, "steps": 310, "drift_in_energy_as_percent_of_the_kick": -1.1}, {"kick_eV": 24.8, "outcome": "damage (empty sites: 1 Sb; atoms between sites or sharing one: 1 Sb)", "farthest_move_of_the_struck_atom_Å": 1.46, "most_kinetic_energy_of_another_atom_eV": 21.9, "stored_energy_eV": 1.11, "fs": 3101, "steps": 454, "drift_in_energy_as_percent_of_the_kick": -0.7}], "course_of_the_weakest_damaging_kick_in_r²SCAN": {"kick_eV": 22.6, "columns": ["fs", "the struck atom's distance from its site, Å", "its kinetic energy, eV", "the cell's potential energy, eV"], "rows": [[6.76, 0.4, 22.09, 0.5], [10.58, 0.63, 20.95, 1.61], [16.62, 0.96, 16.26, 5.89], [24.13, 1.27, 5.77, 12.14], [35.57, 1.43, 0.19, 4.2], [52.28, 1.4, 0.26, 3.68], [76.3, 1.33, 0.4, 8.22], [113.97, 1.17, 0.46, 8.62], [173.53, 0.82, 0.37, 12.06], [261.09, 0.26, 0.23, 15.13], [388.59, 0.17, 0.11, 12.46], [578.67, 0.63, 0.01, 11.12], [863.67, 0.06, 0.01, 7.8], [1291.17, 0.28, 0.03, 6.13], [1936.17, 0.48, 0.0, 4.71]], "highest_potential_energy": {"eV": 15.16, "as_percent_of_the_kick": 67, "fs": 253.6, "the_struck_atom's_distance_from_its_site_Å": 0.31}, "most_kinetic_energy_of_another_atom": {"element": "Te", "eV": 19.76, "fs": 41.9}, "closest_approaches_Å": {"Sb–Sb": 2.84, "Sb–Te": 1.88, "Te–Te": 2.01}, "error_of_the_PAW_files_for_two_free_atoms_that_close_as_percent_of_the_kick": {"Sb–Te": 0.1, "Te–Te": 0.1}}, "what_it_leaves_in_r²SCAN": {"kick_eV": 22.6, "the_struck_atom_ends": "on its own site, 0.3 Å from its start", "empty_sites": [{"element": "Te", "from_the_struck_atom's_site_Å": 3.0}], "atoms_out_of_place": 2, "those_atoms": [{"atom": "another Te (number 134)", "moved_Å": 6.59, "nearest_site": "Te", "from_that_site_Å": 1.61, "from_the_nearest_empty_site_or_its_periodic_image_Å": 6.59, "shares_that_site_with_number": 103, "neighbours_Å": [["Te", 2.74], ["Sb", 2.81], ["Te", 3.14], ["Te", 3.2]]}, {"atom": "another Te (number 103)", "moved_Å": 1.23, "nearest_site": "Te", "from_that_site_Å": 1.23, "from_the_nearest_empty_site_or_its_periodic_image_Å": 7.93, "shares_that_site_with_number": 134, "neighbours_Å": [["Te", 2.74], ["Sb", 2.92], ["Sb", 3.04], ["Te", 3.35], ["Te", 3.41]]}], "atoms_that_took_a_like_atom's_site": 0, "stored_energy_eV": 3.38, "stored_as_percent_of_the_kick": 15}, "energies_by_method": {"about": "Single points in VASP, without spin, on the r²SCAN structures from the kick of 22.6 eV, each less the perfect cell's energy in the same method. They show how far the methods agree on the energies behind the threshold, and aren't thresholds themselves.", "potential_energy_of_its_highest_frame": {"r²SCAN": {"eV": 15.16}, "PBEsol": {"eV": 13.03, "percent_over_r²SCAN": -14.0}, "RPBE": {"eV": 14.48, "percent_over_r²SCAN": -4.5}, "HSE06": {"eV": 14.2, "percent_over_r²SCAN": -6.3}, "with_other_settings": {"r²SCAN on four k-points": {"eV": 15.06, "percent_over_r²SCAN": -0.7}}, "the_methods_agree_on_its_sign": true}, "energy_stored_in_the_relaxed_damage": {"r²SCAN": {"eV": 3.38}, "PBEsol": {"eV": 2.86, "percent_over_r²SCAN": -15.4}, "RPBE": {"eV": 3.27, "percent_over_r²SCAN": -3.4}, "HSE06": {"eV": 2.99, "percent_over_r²SCAN": -11.6}, "with_other_settings": {"r²SCAN on four k-points": {"eV": 3.38, "percent_over_r²SCAN": 0.0}}, "the_methods_agree_on_its_sign": true}, "spin": "In r²SCAN, a start from parallel moments on the atoms around the damage finds no lower state with spin."}, "projectiles_from_r²SCAN's_threshold_for_any_damage": {"about": "The least energy with which each could hand a free atom of this element 21.6 eV, in one head-on collision. These aren't a real ion's thresholds: it loses energy on its way in and pushes on several atoms at once, but in a compound can hand on more by way of another element's atom.", "ions_eV": {"H": 663.0, "He": 175.0, "B": 72.1, "F": 46.3, "Ar": 29.0, "As": 22.9, "Xe": 21.6}, "electron_keV": 708.0}, "structures": {"about": "Lengths are in Å, positions are Cartesian, and atoms are counted from 0.", "primitive_cell": {"symbols": ["Sb", "Sb", "Te", "Te", "Te"], "cell": [[2.1429, 1.2372, 10.3616], [-2.1429, 1.2372, 10.3616], [0.0, -2.4744, 10.3616]], "positions": [[0.0, 0.0, 12.3389], [0.0, 0.0, 18.7458], [0.0, 0.0, 0.0], [0.0, 0.0, 6.6796], [0.0, 0.0, 24.4051]]}, "struck_atom_of_the_primitive_cell": 0, "supercell_in_primitive_vectors": [[-4, 1, 2], [0, 3, -4], [0, -4, 3]], "struck_atom_of_the_supercell": {"number": 0, "starts_at": [-2.148, -13.607, -8.38]}, "supercell_after_the_kick_of_22.6_eV": {"symbols": ["Sb", "Sb", "Te", "Te", "Te", "Sb", "Sb", "Te", "Te", "Te", "Sb", "Sb", "Te", "Te", "Te", "Sb", "Sb", "Te", "Te", "Te", "Sb", "Sb", "Te", "Te", "Te", "Sb", "Sb", "Te", "Te", "Te", "Sb", "Sb", "Te", "Te", "Te", "Sb", "Sb", "Te", "Te", "Te", "Sb", "Sb", "Te", "Te", "Te", "Sb", "Sb", "Te", "Te", "Te", "Sb", "Sb", "Te", "Te", "Te", "Sb", "Sb", "Te", "Te", "Te", "Sb", "Sb", "Te", "Te", "Te", "Sb", "Sb", "Te", "Te", "Te", "Sb", "Sb", "Te", "Te", "Te", "Sb", "Sb", "Te", "Te", "Te", "Sb", "Sb", "Te", "Te", "Te", "Sb", "Sb", "Te", "Te", "Te", "Sb", "Sb", "Te", "Te", "Te", "Sb", "Sb", "Te", "Te", "Te", "Sb", "Sb", "Te", "Te", "Te", "Sb", "Sb", "Te", "Te", "Te", "Sb", "Sb", "Te", "Te", "Te", "Sb", "Sb", "Te", "Te", "Te", "Sb", "Sb", "Te", "Te", "Te", "Sb", "Sb", "Te", "Te", "Te", "Sb", "Sb", "Te", "Te", "Te", "Sb", "Sb", "Te", "Te", "Te"], "cell": [[-10.7144, -8.6604, -10.3616], [-6.4286, 13.6091, -10.3616], [8.5715, -12.3719, -10.3616]], "positions": [[-2.4, -13.63, -8.29], [-2.13, -13.65, -2.02], [-2.11, -13.63, -20.73], [-2.14, -13.55, -14.11], [-2.13, -13.59, 3.62], [-4.28, -9.9, -8.3], [-4.31, -9.92, -2.07], [-4.29, -9.9, -20.76], [-4.31, -9.87, -14.08], [-4.29, -9.88, 3.6], [-6.45, -6.24, -8.3], [-6.47, -6.15, -2.0], [-6.46, -6.15, -20.75], [-6.45, -6.24, -14.04], [-6.44, -6.18, 3.63], [-6.46, -8.65, 1.94], [-6.51, -8.69, 8.43], [-6.44, -8.73, -10.24], [-6.45, -8.66, -3.71], [-6.4, -8.69, 14.11], [-8.57, -2.5, -8.36], [-8.57, -2.43, -2.04], [-8.58, -2.43, -20.75], [-8.55, -2.52, -14.06], [-8.64, -2.46, 3.66], [-8.61, -4.9, 1.98], [-8.55, -4.99, 8.37], [-8.51, -5.01, -10.29], [-8.6, -4.91, -3.72], [-8.56, -4.95, 14.08], [-10.73, 1.23, -8.41], [-10.69, 1.28, -2.07], [-10.69, 1.26, -20.7], [-10.7, 1.18, -14.08], [-10.67, 1.18, 3.67], [-2.13, -6.18, -8.33], [-2.16, -6.17, -2.03], [-2.21, -6.17, -20.83], [-2.31, -6.21, -13.94], [-2.24, -6.2, 3.45], [-2.23, -8.66, 1.77], [-2.31, -8.57, 8.48], [-2.16, -8.65, -10.33], [-2.15, -8.67, -3.73], [-2.11, -8.67, 14.05], [-4.28, -2.48, -8.37], [-4.29, -2.48, -2.01], [-4.36, -2.45, -20.79], [-4.28, -2.5, -14.04], [-4.32, -2.51, 3.65], [-4.35, -4.93, 1.86], [-4.36, -4.89, 8.5], [-4.3, -4.98, -10.33], [-4.32, -4.92, -3.73], [-4.28, -4.92, 14.08], [-6.46, 1.16, -8.58], [-6.47, 1.18, -1.83], [-6.48, 1.23, -20.73], [-6.42, 1.21, -14.08], [-6.43, 1.22, 3.66], [-6.48, -1.23, 2.0], [-6.44, -1.22, 8.38], [-6.42, -1.34, -10.43], [-6.44, -1.19, -3.69], [-6.48, -1.22, 14.01], [-8.55, 2.47, 1.96], [-8.59, 2.46, 8.35], [-8.59, 2.43, -10.47], [-8.56, 2.55, -3.62], [-8.66, 2.37, 13.72], [2.13, -8.6, 1.88], [2.4, -8.84, 8.46], [2.19, -8.63, -10.36], [2.15, -8.64, -3.72], [2.16, -8.66, 14.04], [-0.01, -2.42, -8.34], [0.09, -2.54, -1.9], [-0.01, -2.48, -20.76], [-0.02, -2.28, -13.89], [-0.02, -2.55, 3.73], [0.03, -4.93, 1.93], [0.02, -4.72, 8.56], [-0.01, -4.89, -10.27], [0.01, -4.93, -3.69], [0.02, -4.92, 14.05], [-2.2, 1.28, -8.33], [-2.0, 1.09, -1.85], [-2.14, 1.21, -20.7], [-2.16, 1.28, -14.04], [-2.15, 1.19, 3.72], [-2.15, -1.26, 2.04], [-2.17, -1.09, 8.39], [-2.15, -1.2, -10.34], [-2.1, -1.27, -3.63], [-2.15, -1.19, 14.1], [-4.27, 2.49, 1.97], [-4.3, 2.57, 8.35], [-4.27, 2.47, -10.42], [-4.05, 2.3, -3.54], [-4.32, 2.52, 14.0], [-6.44, 6.2, 1.99], [-6.4, 6.2, 8.34], [-6.44, 6.2, -10.44], [-7.37, 6.98, -3.79], [-6.38, 6.19, 13.96], [6.41, -8.66, 1.92], [6.54, -8.68, 8.41], [6.58, -8.75, -10.23], [6.43, -8.59, -3.72], [6.44, -8.66, 14.06], [4.51, -4.95, 2.02], [4.32, -4.97, 8.39], [4.29, -4.96, -10.37], [4.3, -4.91, -3.72], [4.3, -4.94, 14.01], [2.16, -1.29, 2.05], [2.15, -1.18, 8.38], [2.13, -1.08, -10.27], [2.19, -1.25, -3.65], [2.17, -1.24, 14.04], [0.02, 2.43, 2.06], [0.01, 2.58, 8.39], [0.01, 2.64, -10.23], [0.06, 2.4, -3.61], [-0.03, 2.56, 14.06], [0.01, 0.06, 12.44], [0.05, -0.02, 18.79], [0.1, -0.08, 0.12], [-0.02, 0.06, 6.69], [0.04, -0.08, 24.49], [-2.13, 6.16, 1.98], [-2.11, 6.23, 8.36], [-2.12, 6.23, -10.43], [-1.96, 6.14, -3.62], [-7.74, 3.7, 16.48], [-4.29, 9.88, 1.93], [-4.26, 9.89, 8.36], [-4.2, 9.85, -10.33], [-4.3, 9.89, -3.64], [-4.22, 9.79, 14.08]]}}, "run_times": ["r²SCAN+rVV10 relaxation of the crystal's own cell in VASP (5 atoms): 5,179 s on 16 vCPUs (AMD EPYC).", "r²SCAN relaxation in VASP (140 atoms): 598 s on 32 vCPUs (AMD EPYC).", "a leg of a r²SCAN trajectory in VASP, 30 runs (140 atoms): 494 to 3,854 s each on 32 vCPUs (AMD EPYC, Intel Xeon).", "r²SCAN relaxation after a trajectory, in VASP, 2 runs (140 atoms): 308 to 349 s each on 32 vCPUs (AMD EPYC).", "single points in VASP (r²SCAN, PBEsol, RPBE), 3 runs (140 atoms): 188 to 345 s each on 32 vCPUs (AMD EPYC).", "single point in VASP (r²SCAN), 4 runs (140 atoms): 170 to 505 s each on 32 vCPUs (AMD EPYC).", "single points in VASP (r²SCAN, HSE06), 3 runs (140 atoms): 3,121 to 4,995 s each on 32 vCPUs (AMD EPYC).", "r²SCAN single point in VASP, with Bader's charges by critic2 (140 atoms): 302 s on 32 vCPUs (Intel Xeon)."]}